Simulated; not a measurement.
{"formula": "Cs3CaCd2Br9", "space_group": "P-3m1", "property": "electric field gradients and quadrupole couplings", "method": {"name": "r²SCAN+rVV10", "program": "dft", "known_error": "In our tests on 74 crystals, 83 quadrupole couplings of various elements lay typically 10% from the measured ones, and within 25% four times in five, though small ones can be far off."}, "notes": ["The gradients are for atoms at rest. Vzz is the tensor's principal value of largest size. A coupling is the size of eQVzz/h, for the isotope's tabulated quadrupole moment Q (Stone, IAEA, INDC(NDS)-0833, 2021). A site's number counts its element's sites in the structure's order.", "The remaining notes are on the crystal's structure and ground state.", "The gap of a halide in r²SCAN+rVV10 is typically 25 to 35% too narrow, by our tests."], "structure": {"cell": {"a": 7.843, "c": 9.61}, "sites": [["Cs", "1a", 0, 0, 0], ["Cs", "2d", "1/3", "2/3", 0.3303], ["Ca", "1b", 0, 0, 0.5], ["Cd", "2d", "1/3", "2/3", 0.8366], ["Br", "3e", 0.5, 0, 0], ["Br", "6i", 0.1695, 0.8305, 0.6706]], "relaxed_in": "r²SCAN+rVV10", "starting_structure": "a calculated one from the Alexandria database"}, "values": {"sites": {"Cs1": {"Vzz_1e21_V_per_m2": 0.197, "asymmetry": 0.0, "isotope": "133Cs", "quadrupole_coupling_size_MHz": 0.016, "highest_NQR_line_MHz": 0.003}, "Cs2": {"Vzz_1e21_V_per_m2": -0.073, "asymmetry": 0.0, "isotope": "133Cs", "quadrupole_coupling_size_MHz": 0.0061, "highest_NQR_line_MHz": 0.0013}, "Ca": {"Vzz_1e21_V_per_m2": -0.034, "asymmetry": 0.0, "isotope": "43Ca", "quadrupole_coupling_size_MHz": 0.033, "highest_NQR_line_MHz": 0.007}, "Cd": {"Vzz_1e21_V_per_m2": 0.056, "asymmetry": 0.0}, "Br1": {"Vzz_1e21_V_per_m2": 27.2, "asymmetry": 0.0, "Vzz_axis": "towards a neighbouring Cd", "isotope": "79Br", "quadrupole_coupling_size_MHz": 203, "highest_NQR_line_MHz": 101}, "Br2": {"Vzz_1e21_V_per_m2": 17.6, "asymmetry": 0.0, "Vzz_axis": "along its bonds to Ca and Cd", "isotope": "79Br", "quadrupole_coupling_size_MHz": 131, "highest_NQR_line_MHz": 65.5}}}, "ground_state": {"method": "r²SCAN+rVV10", "program": "dft", "energy_above_hull_meV_per_atom": 13, "magnetic_order": "none"}, "notes_on_the_results": {"notes": ["By Löwdin's projections, Br1's p orbital along the axis of Vzz holds 1.77 electrons, and the two across it 1.90 each on average; Br2's p orbital along the axis of Vzz holds 1.78 electrons, and the two across it 1.87 each on average. These counts move charge from anions to cations, so they compare only between sites with like neighbours, and to about 0.03 electron. In our tests an imbalance of under 0.2 electron followed the gradient poorly."]}, "run_times": {"this_property": ["r²SCAN+rVV10 single point with electric field gradients (15 atoms, 100 k-points): 39 s on 4 vCPUs (Intel Xeon).", "r²SCAN+rVV10 single point (15 atoms, 100 k-points): 44 s on 4 vCPUs (Intel Xeon).", "Together these used 5.5 vCPU-minutes."]}}